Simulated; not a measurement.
{"formula": "Ba2NH", "space_group": "R-3m", "property": "point defect", "of": {"defect": "Si on N's site"}, "method": {"name": "HSE06 supercell at one k-point, with the atoms held where r²SCAN left them after a search in PBEsol, and corrected for its size", "program": "VASP 6.6.1, with our DFT code for the band gap and the permittivities, and pydefect 0.10.1 for the correction"}, "notes": ["Charges from +3 to −1 were calculated, in a supercell of 48 atoms whose images lie 10.8 Å apart. There, at one mean-value k-point, away from Γ, VASP relaxed 22 defect structures with PBEsol, and then, with r²SCAN, the best at each charge that the defect held. A relaxation stops, often at its first step in the second functional, once it is predicted to gain under 4 meV more in the first or 8 meV in the second, and that gain is counted. One that runs out of steps may have up to 50 meV left. The size correction (after Kumagai and Oba) uses a static permittivity of 15 to 105 by axis.", "The remaining notes are on the crystal's structure and ground state.", "A real form can lie above another if it is made at high pressure or temperature. DFT can also misrank two forms, as r²SCAN puts rutile above anatase, and hcp Co above bcc.", "The gap in r²SCAN is typically 20 to 30% too narrow, by our tests."], "caution": "Some of these results are doubtful; see the notes after them.", "values": {"host_band_gap_eV": 1.98, "stable_charges": null, "transition_levels": [{"charges": "+3/+2", "above_valence_band_eV": 1.06, "below_conduction_band_eV": 0.93}, {"charges": "+2/-1", "above_valence_band_eV": null, "below_conduction_band_eV": null}]}, "structure": {"cell": {"a": 4.008, "c": 20.714}, "sites": [["Ba", "6c", 0, 0, 0.2609], ["N", "3a", 0, 0, 0], ["H", "3b", 0, 0, 0.5]], "relaxed_in": "r²SCAN", "starting_structure": "a measured one from the Crystallography Open Database"}, "ground_state": {"method": "r²SCAN", "program": "our DFT code", "energy_above_hull_meV_per_atom": 13, "magnetic_order": "none"}, "notes_on_the_results": {"notes": ["VASP then ran HSE06 on five of the defect's structures and on the perfect cell, with the atoms held. Those are the states that were stable in r²SCAN or might become so, and the hybrid hasn't tested any other charge. The valence-band top is the perfect cell's highest level, moved by r²SCAN's step from its k-point to the true top, and the gap of 2.0 eV is HSE06's by our DFT code.", "The study in r²SCAN has these doubts. The closed shell at a charge of +1 came out unstable beside a stable open one, from whose structure it wasn't started. So a lower form or spin of it may have been missed, and its energy and levels aren't settled. The hybrid ran only on its structures, so a level beside a charge of +1 isn't settled here either.", "As the Fermi level rises through the gap, the defect's charge seems to go from +3 to +2, then −1. (+3/+2) lies 1.06 eV above the valence-band top and 0.93 eV below the conduction-band bottom. (+2/−1) isn't settled, and came out 1.40 eV above the valence-band top and 0.58 eV below the conduction-band bottom. It takes more than one electron at once (negative U), and there the charge +1 lies 0.15 eV higher and 0 lies 0.08 eV higher.", "Counting from the valence-band top, the study from r²SCAN's energies, in the same gap, has (+3/+2) at 1.12 eV; (+2/−1) at 1.43 eV. Not all of that study's levels are settled.", "At a charge of −1, it has 6 Ba at 3.04 to 3.10 Å, where N had 6 Ba at 2.76 Å. At a charge of +2, with one unpaired electron and 68% of the atoms' spin on one Si, one N and one Ba, it has 1 N at 1.76 Å, where N had 6 Ba at 2.76 Å (of which 6 Ba are now 3.02 to 3.55 Å away), and lies 0.7 Å off the site, and one N atom has moved 1.7 Å towards the defect's site. At a charge of +3, with two unpaired electrons and 58% of the atoms' spin on one Si and one N, it has 1 N at 1.71 Å, where N had 6 Ba at 2.76 Å (of which 6 Ba are now 3.02 to 3.59 Å away), and lies 0.9 Å off the site, and one N atom has moved 1.5 Å towards the defect's site.", "No charge more positive than +3 was calculated, though it may reach one, so a level may be missing. Each charge's spin was chosen at a k-point that splits degenerate levels, and in PBEsol unless another came close there, so a higher one may be the true one. Only the nearest neighbours are listed, so longer bonds may be left out.", "In r²SCAN another spin lay about as low at a charge of +3. The hybrid wasn't run with that spin, so such a charge may be more stable than it seems here.", "The remaining notes are on the crystal's structure and ground state.", "The crystal lies 13 meV per atom above another structure of this formula, one from OQMD in space group P-3m1."], "on_the_method": {"known_error": "Only two deep acceptors' levels were checked, which were 0.06 and 0.13 eV deeper than measured."}}, "run_times": {"this_property": ["Our DFT code, r²SCAN single point, 2 runs (4 atoms): 6 s (108 k-points) and 7 s (400 k-points) on 4 vCPUs (AMD EPYC).", "Our DFT code, HSE06 single point with band energies (4 atoms, 196 k-points, bands at 5 k-points): 43 s on 16 vCPUs (AMD EPYC).", "Our DFT code, r²SCAN single point with band energies (4 atoms, 196 k-points, bands at 4 k-points): 6 s on 4 vCPUs (AMD EPYC).", "Our DFT code, r²SCAN DFPT Γ-point phonons, permittivity and Born charges with their ground state (4 atoms, 196 k-points, further k-points of its own for the field's response): 27 s on 4 vCPUs (AMD EPYC).", "Our DFT code, r²SCAN DFPT Γ-point phonons with their ground state (4 atoms, 784 k-points): 12 s on 16 vCPUs (AMD EPYC).", "pydefect, finite-size charge corrections, 29 runs: 2 to 5 s each on 4 vCPUs (AMD EPYC), summing to 70 s.", "Its runs, timed or not, include those on the perfect crystal, and the semilocal search for the defect's structures."]}}